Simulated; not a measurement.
{"material": "amorphous Hf₈₃W₁₇ oxide", "nominal_atomic_percent": {"Hf": 26.18, "O": 68.45, "W": 5.36}, "how_its_cells_were_made": "The learned potential PET-MAD-S 1.6 cooled 6 melts of about 99 atoms (starting temperature 4300 to 4500 K) at 95 to 99 K/ps, with its pressure corrected to DFT's, to 45% of their starting temperature, and then to 300 K in a few ps. VASP, in r²SCAN+rVV10 without spin, then relaxed each glass's atoms and volume at 0 K. Springs kept the hot anions from pairing. So fast a quench leaves more disorder than a real glass has, and the composition may really crystallise or unmix.", "cell": "Number 1 of 6. One cell's values scatter about the glass's.", "atoms_in_the_cell": {"Hf": 26, "O": 67, "W": 5}, "structure": {"method": "A learned potential's quench, last relaxed in r²SCAN+rVV10 by our DFT code.", "cubic_cell_side_angstrom": 10.856, "positions_angstrom": {"Hf": [[4.02, 10.83, 8.82], [7.29, 10.58, 10.57], [4.56, 5.59, 1.9], [0.45, 0.44, 4.13], [2.5, 0.51, 1.51], [1.73, 1.62, 6.99], [3.83, 10.8, 4.64], [4.1, 3.67, 5.33], [2.73, 8.27, 2.73], [9.77, 1.14, 1.47], [4.77, 2.33, 2.51], [1.72, 6.05, 0.15], [10.4, 8.72, 0.84], [7.57, 6.14, 5.79], [3.68, 3.35, 9.92], [9.28, 2.93, 6.44], [6.84, 8.09, 2.7], [4.66, 8.72, 0.28], [4.35, 7.1, 5.37], [1.83, 8.49, 8.29], [6.76, 8.52, 7.99], [10.8, 3.65, 9.56], [6.45, 0.76, 6.71], [2.37, 5.38, 7.42], [7.52, 7.04, 10.68], [0.2, 0.24, 9.49]], "O": [[7.94, 4.96, 10.4], [5.2, 2.5, 6.66], [1.89, 4.08, 9.18], [0.06, 1.94, 5.64], [3.56, 8.95, 9.29], [6.62, 2.15, 3.23], [1.79, 6.62, 9.12], [3.26, 5.45, 5.56], [10.44, 2.03, 10.65], [8.77, 7.65, 1.33], [0.27, 5.08, 3.54], [5.85, 3.73, 1.22], [6.74, 8.95, 0.74], [9.42, 10.56, 10.77], [4.26, 4.64, 8.11], [1.87, 10.57, 8.07], [4.33, 0.39, 2.61], [3.52, 7.08, 0.87], [3.22, 4.7, 0.58], [0.16, 8.27, 7.03], [2.89, 9.47, 1.06], [3.33, 1.84, 8.67], [4.47, 10.79, 6.81], [5.09, 10.7, 10.63], [10.56, 10.12, 2.16], [0.02, 5.11, 0.04], [7.43, 2.59, 7.59], [9.25, 6.97, 4.72], [5.76, 3.47, 9.55], [10.07, 9.89, 5.07], [3.73, 8.81, 4.66], [9.8, 10.48, 7.82], [0.84, 1.5, 2.38], [5.85, 7.38, 6.69], [3.65, 2.16, 0.79], [0.64, 5.62, 6.32], [5.94, 0.27, 4.79], [6.4, 6.88, 4.25], [1.8, 0.55, 10.54], [7.74, 0.49, 1.7], [4.49, 4.17, 3.35], [1.03, 7.5, 1.44], [5.83, 4.76, 5.9], [2.0, 0.33, 5.51], [3.69, 6.59, 3.38], [8.62, 4.44, 5.46], [2.1, 10.24, 3.31], [7.2, 5.32, 7.84], [8.14, 8.64, 9.52], [6.32, 6.44, 1.38], [1.22, 7.62, 4.16], [7.53, 1.81, 10.26], [5.83, 7.56, 9.65], [7.62, 9.83, 6.57], [3.66, 2.03, 4.28], [9.73, 4.06, 8.01], [9.36, 1.2, 3.52], [7.64, 9.7, 3.62], [2.44, 3.39, 6.53], [8.03, 1.38, 5.49], [6.32, 10.57, 8.57], [8.43, 7.6, 7.07], [0.46, 8.99, 9.85], [4.97, 8.6, 2.39], [0.26, 1.89, 8.27], [2.97, 7.38, 6.99], [8.61, 3.09, 1.46]], "W": [[6.08, 3.95, 7.71], [7.36, 3.41, 0.26], [9.51, 9.2, 6.62], [0.12, 6.32, 4.71], [7.57, 0.68, 3.71]]}}, "density": {"method": "The volume that VASP's r²SCAN+rVV10 gave after the learned potential's quench.", "known_error": "It was 4% from the measured density (root mean square) in 45 oxide glasses and dense films.", "g_per_cm3": 8.61}, "thermal_conductivity": {"method": "Calculated by the harmonic theory of Allen and Feldman, in r²SCAN+rVV10 without spin, by our plane-wave PAW DFT code. That relaxed the cell's atoms again at its volume, to 0.003 eV/Å, and found its force constants by perturbation theory, at 500 eV and Γ. They were interpolated to 4×4×4 wavevectors, with the long-ranged forces of the Born charges. A mode's diffusivity sums its couplings to the others by the heat flux, and we gave that sum's delta function a Gaussian's standard deviation of 1.2 meV, which is four spacings of the lower half of the modes. The modes have Bose–Einstein statistics, and the structure is frozen at every temperature. Anharmonicity, the long free paths of sound waves, any electrons' heat and a film's interfaces are left out.", "known_error": "It usually reads low, and it failed its check on films. For about 55 bulk oxide glasses at room temperature, it gave a median 0.8 of the measured value, and 0.65 to 1.1 for eight in ten. About a quarter of those were measured as diffusivities, which we multiplied by our own heat capacities. For 19 oxide and nitride films the median was 0.8 too, but that range was 0.5 to 1.6, and it predicted the changes between one laboratory's films no better than assuming none. In–Zn and In–Ga–Zn oxides read 0.45 to 0.75, and no oxide of Hf or Zr could be checked. Other temperatures are nearly unchecked, and the cold values can be much lower still, as Si₃N₄'s was at 100 K.", "at_300_k_w_per_m_k": 0.741, "along_x_y_and_z_at_300_k_w_per_m_k": [0.68, 0.724, 0.82], "by_temperature_w_per_m_k": {"100 K": 0.362, "150 K": 0.496, "200 K": 0.602, "250 K": 0.682, "300 K": 0.741, "400 K": 0.818, "500 K": 0.862, "600 K": 0.889}}, "dielectric_response": {"method": "Perturbation theory in r²SCAN+rVV10 by our DFT code, on a shifted 2×2×2 mesh, with the ions' part from the harmonic modes at Γ. One soft mode can dominate that part in a cell.", "known_error": "These weren't themselves checked against measurements. In 356 oxide cells both constants were a median 2% above those of a method in VASP, whose static constant erred by about 25% against measured oxides. That one was 1.6 to 1.8 times too high for five of nine films with much La or Zr, and only 0.4 to 0.6 of the four highest measured constants, those of Nb₂O₅, SrTa₂O₆, LaLuO₃ and a bismuth borate.", "electronic_dielectric_constant": 4.21, "static_dielectric_constant": 16.8, "mean_born_charges_e": {"Hf": 5.01, "O": -2.36, "W": 5.53}}, "run_times": ["r²SCAN+rVV10 relaxation, perturbation theory with a field and Allen–Feldman sums in our DFT code (98 atoms): 769 s on 16 vCPUs (AMD EPYC)."]}